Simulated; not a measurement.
{"formula": "Sr2NiAsN", "space_group": "P4/mmm", "property": "orbital make-up of the electronic states", "method": {"name": "r²SCAN, with Löwdin's projections of the states", "program": "our DFT code", "known_error": "In our tests on 61 crystals, our DFT code and VASP agreed within 0.05 eV on a centre and 1 point on a share nine times in ten, but another choice of orbitals often changes a share by 10 to 60% of itself, and typically moves a centre by 0.1 eV, or by 0.3 for an early metal's d and 0.7 for a metal's p."}, "notes": ["Our DFT code projects the states on free atoms' orbitals, made orthogonal by Löwdin's method, and our own script averages over energy, so counts and shares are approximate.", "A shell's centre is the mean energy of the middle 80% of its filled states, over all its element's atoms, and its marks are the means around their 10% and 90% points. Its count includes its share of the bonds, so a formally empty shell has one too.", "What a shell has below the lowest energy that is counted, as in the 2s bands of N, O and F, is left out, so its count can be short.", "Energies are from the Fermi level, and states are counted down to −12 eV, or −17 for As 4s. A shell may have gaps between its marks, so its centre is a mean and needn't be a level. Weight in a distant band can pull a mark far out, and the centre too.", "Densities of states are of both spins, and are converged to about 5%, except beside narrow peaks and in dips. Those at the Fermi level are averaged over about 0.1 eV, so beside a steep edge they take in its tail.", "The rest of the states lies in shells that aren't named, such as most elements' outer s, or in no orbital, as between the atoms. Most metals' empty p shells aren't projected on, so their neighbours' counts and shares take in part of that weight.", "The empty d shell of Sr is projected on for the shares, and not for the counts.", "The d shell of Sr is wide enough to take in part of the neighbours' states, so its weight at the Fermi level can be too high."], "values": {"filled_shells": {"Ni 3d": {"electrons_per_atom": 8.6, "centre_eV": -2.1, "lower_mark_eV": -4.5, "upper_mark_eV": -0.9}, "As 4s": {"electrons_per_atom": 1.8, "centre_eV": -9.83, "lower_mark_eV": -10.3, "upper_mark_eV": -8.8}, "As 4p": {"electrons_per_atom": 4.5, "centre_eV": -1.73, "lower_mark_eV": -2.9, "upper_mark_eV": -0.6}, "N 2p": {"electrons_per_atom": 4.5, "centre_eV": -3.93, "lower_mark_eV": -5.9, "upper_mark_eV": -1.2}}, "states_at_the_fermi_level_per_eV_per_atom": 0.34, "mean_states_per_eV_per_atom_in_ranges_from_the_fermi_level": {"−1.5 to 0 eV": 0.67, "−0.3 to 0 eV": 0.37, "0 to 0.3 eV": 0.35, "0 to 1.5 eV": 0.27}, "shares_at_the_fermi_level_percent": {"Ni 3d": 38, "As 4p": 24, "N 2p": 22, "Sr 4d": 12, "As 4s": 1, "the rest": 4}, "states_at_the_fermi_level_per_eV_per_atom_of_its_element": {"Sr 4d": 0.098, "Ni 3d": 0.63, "As 4s": 0.011, "As 4p": 0.41, "N 2p": 0.37}}, "structure": {"cell": {"a": 5.475, "c": 3.505}, "sites": [["Sr", "2e", 0, 0.5, 0.5], ["Ni", "1a", 0, 0, 0], ["As", "1c", 0.5, 0.5, 0], ["N", "1b", 0, 0, 0.5]], "relaxed_in": "r²SCAN", "starting_structure": "a calculated one from the Alexandria database"}, "ground_state": {"method": "r²SCAN", "program": "our DFT code", "energy_above_hull_meV_per_atom": 52, "magnetic_order": "none"}, "notes_on_the_results": {"notes": ["Within 1.5 eV of the Fermi level the density of states, per eV and atom and averaged over about 0.1 eV, is highest (1.07) at −1.00 eV. It stays above half of that from −2.33 to −0.78 eV, which reaches beyond those 1.5 eV. Within 1.5 eV of the Fermi level it is lowest (0.098) at +1.45 eV."]}, "run_times": {"this_property": ["Our DFT code, r²SCAN single point with density of states, 2 runs (5 atoms, 490 k-points, 2,736-point k-mesh for the density of states): 30 to 33 s each on 4 vCPUs (AMD EPYC).", "Of these, the runs added for the analysis of the shells (methods run: r²SCAN) used 2.0 vCPU-minutes.", "Of these, the runs added for the analysis of the Fermi level (methods run: r²SCAN) used 2.2 vCPU-minutes.", "A calculation may also rest on runs that weren't added for it."]}}